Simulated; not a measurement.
{"formula": "SrCaFeSnO6", "space_group": "F-43m", "property": "orbital make-up of the electronic states", "method": {"name": "r²SCAN+U (U = 2.5 eV on Fe), with Löwdin's projections of the states", "program": "our DFT code", "known_error": "In our tests on eleven compounds of Cr to Ni, VASP's U, which acts on other orbitals than our DFT code's, gave the d states 1 to 9 points more of the valence edge, in one made the lowest empty state another band's, and moved the d states' centre up by up to 0.4 eV and the anion's p down by up to 0.6 in the five where those were compared, while another choice of orbitals often changes a share by 10 to 60% of itself."}, "notes": ["Our DFT code projects the states on free atoms' orbitals, made orthogonal by Löwdin's method, and our own script averages over energy, so counts and shares are approximate.", "A shell's centre is the mean energy of the middle 80% of its filled states, over all its element's atoms, and its marks are the means around their 10% and 90% points. Its count includes its share of the bonds, so a formally empty shell has one too.", "What a shell has below the lowest energy that is counted, as in the 2s bands of N, O and F, is left out, so its count can be short.", "Energies are from the Fermi level, and states are counted down to −12 eV, or −17 for Sn 5s. A shell may have gaps between its marks, so its centre is a mean and needn't be a level. Weight in a distant band can pull a mark far out, and the centre too.", "The U lowers the filled states of the shell that it acts on and raises the empty ones, so these figures depend on its size.", "Densities of states are of both spins, and are converged to about 5%, except beside narrow peaks and in dips. Those at the Fermi level are averaged over about 0.1 eV, so beside a steep edge they take in its tail.", "The rest of the states lies in shells that aren't named, such as most elements' outer s, or in no orbital, as between the atoms. Most metals' empty p shells aren't projected on, so their neighbours' counts and shares take in part of that weight.", "The empty d shells of Sr and Ca are projected on for the shares, and not for the counts.", "The d shells of Sr and Ca are wide enough to take in part of the neighbours' states, so their weight at the Fermi level can be too high.", "These states are calculated without spin–orbit coupling, which would split Sn 5p.", "The remaining notes are on the crystal's structure and ground state.", "r²SCAN+U can choose the wrong magnetic order, or give one to a crystal that really has none."], "caution": "The crystal's structure or ground state is in some doubt; see the notes after the results.", "values": {"filled_shells": {"Fe 3d": {"electrons_per_atom": 5.6, "centre_eV": -6.04, "lower_mark_eV": -7.2, "upper_mark_eV": -2.4}, "Sn 5s": {"electrons_per_atom": 0.5, "centre_eV": -7.41, "lower_mark_eV": -8.3, "upper_mark_eV": -3.8}, "Sn 5p": {"electrons_per_atom": 0.9, "centre_eV": -4.59, "lower_mark_eV": -6.4, "upper_mark_eV": -1.9}, "O 2p": {"electrons_per_atom": 5.2, "centre_eV": -2.63, "lower_mark_eV": -5.8, "upper_mark_eV": -1.0}}, "states_at_the_fermi_level_per_eV_per_atom": 0.14, "mean_states_per_eV_per_atom_in_ranges_from_the_fermi_level": {"−1.5 to 0 eV": 0.57, "−0.3 to 0 eV": 0.099, "0 to 0.3 eV": 0.15, "0 to 1.5 eV": 0.067}, "shares_at_the_fermi_level_percent": {"O 2p": 71, "Fe 3d": 21, "Sn 5p": 2, "the rest": 5}, "states_at_the_fermi_level_per_eV_per_atom_of_its_element": {"Sr 4d": 0.002, "Ca 3d": 0.001, "Fe 3d": 0.3, "Sn 5s": 0.002, "Sn 5p": 0.028, "O 2p": 0.17}}, "structure": {"cell": {"a": 7.869}, "sites": [["Sr", "4a", 0, 0, 0], ["Ca", "4b", 0.5, 0.5, 0.5], ["Fe", "4c", 0.25, 0.25, 0.25], ["Sn", "4d", 0.75, 0.75, 0.75], ["O", "24g", 0.0063, 0.25, 0.25]], "relaxed_in": "r²SCAN+U (U = 2.5 eV on Fe)", "starting_structure": "a calculated one from the Alexandria database"}, "ground_state": {"method": "r²SCAN+U", "program": "our DFT code", "energy_above_hull_meV_per_atom": 118, "magnetic_order": "ferromagnetic"}, "notes_on_the_results": {"notes": ["Within 1.5 eV of the Fermi level the density of states, per eV and atom and averaged over about 0.1 eV, is highest (1.26) at the lower end of that range. Within 1.5 eV of the Fermi level it is lowest (0.000) at +1.40 eV.", "The remaining notes are on the crystal's structure and ground state.", "The Fe ions lie on a symmetry axis and, by a rough count from the net moment, may have their d level partly filled, and no run started from a Jahn–Teller distortion that alternates from ion to ion. So r²SCAN+U could have missed a gap that needs such a distortion, or an order of the orbitals or charges.", "The electrons with a U may settle in several states, and this is the lowest that a search found in this cell.", "The crystal comes out as a metal with its U, which suits insulators: a U favours moments, and an order of charges or orbitals that would open a gap can be missed."]}, "run_times": {"this_property": ["Our DFT code, r²SCAN+U single point with density of states, 2 runs (10 atoms, 8×8×8 k-mesh, 15×15×15 k-mesh for the density of states, spin-polarised): 26 to 29 s each on 16 vCPUs (AMD EPYC).", "Of these, the runs added for the analysis of the shells (methods run: r²SCAN+U) used 6.9 vCPU-minutes.", "Of these, the runs added for the analysis of the Fermi level (methods run: r²SCAN+U) used 7.7 vCPU-minutes.", "A calculation may also rest on runs that weren't added for it."]}}